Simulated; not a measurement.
{"property": "formation energy and charge levels of a defect in a 2D semiconductor or insulator", "host": "monolayer WSi₂N₄ (MoSi₂N₄ type (α₁))", "formula": "WSi2N4", "defect": "a vacancy on an outer site of N beside a vacancy on an outer site of N in the same plane of atoms", "symbol": "v_N–v_N", "series": ["Atoms on an outer site of N, beside a vacancy on an outer site of N in the same plane of atoms, in monolayer WSi₂N₄, with what is put in changing", "Monolayers with a vacancy on the site of an anion beside a vacancy on the site of an anion in the same plane of atoms, with the host changing"], "method": "Plane-wave PAW DFT in our DFT code, on a free-standing monolayer that repeats only in its plane, with no symmetry and no vibrations. r²SCAN+rVV10 made 73 rough relaxations in a cell of 112 sites at one k-point, from different sites, remade bonds, random moves and net spins, and from the lowest neutral shapes among 120 relaxations in a learned potential. The search had no starts from the learned potential PET-MAD. In 3,051 other cases its starts gave a neutral form over 0.1 eV (4% of a typical gap) below the other first starts' in 1.0%, and such a form of another defect in 2.4%. That test covered only neutral states. r²SCAN+rVV10 relaxed the lowest few at each charge in the main cell of 252 sites at Γ, and HSE06, which has no dispersion here, relaxed the lowest few of those, and each charge's shape at the next. r²SCAN+rVV10 also tried HSE06's lowest. rev-vdW-DF2 relaxed only r²SCAN+rVV10's lowest, or failing that HSE06's. Each of these three functionals has its own lattice, which is held. Forces were brought under 0.025 eV/Å. The charges from −2 to +2 were tried. The screened hybrid is a single point on HSE06's structure. It is r²SCAN with a share of exact exchange that follows the sheet's calculated screening, from 11% at short range to 100% at long range. Spin–orbit coupling is only in the values that name it, which are single points with any moment along the normal. Each listed charge's lowest state in the main cell was tested by our DFT code's search for lower electronic states. A charged cell is corrected to a lone defect by our own form of the dielectric-slab correction (after Komsa and others, Phys. Rev. X 4, 031044), with r²SCAN+rVV10's static polarisabilities and the far atoms' potentials.", "lab_check_and_known_error": "This kind missed its lab check for levels, sites and ionisation energies, and passed it for the type of doping. The levels were measured by tunnelling in Mo and W dichalcogenides on substrates, while these sheets are free, and are themselves uncertain by 0.1 to 0.35 eV. With spin–orbit shifts added, HSE06's one-electron levels missed 21 measured depths by 0.30 eV on average (14% of the gap, against a mark of 10%), mostly by being shallower, and ordered 87% of clearly different pairs rightly. Its charge transition levels missed 12 by 0.29 eV (15%), the screened hybrid's by 0.27 (14%), and both ordered only 55% rightly. HSE06 had the measured type of doping in 24 of 26 cases, and the site, shape or spin in 10 of 14, some of them measured on thicker crystals, and two hosts' ionisation energies missed by 3% on average. Before doubtful measurements were set aside those were 25 of 29, 10 of 15 and, for three hosts, 6%. No formation energy was checked against a measurement. In r²SCAN+rVV10, and mostly in Mo and W dichalcogenides, a cell about twice as large moved formation energies and levels by 0.02 eV on average (under 1% of the mean energy or gap), though a shallow carrier's can move by 0.2. In that functional VASP repeated 49 formation energies to 0.02 eV on average (0.7% of their mean size), and 99 levels to under 0.01 eV (0.3% of the gap). In 59 cases from across this kind, a search with three times the starts found an HSE06 state that was over 0.1 eV lower (4% of a typical gap) at 10 of 195 charges, by up to 0.85 eV, though at none in a Mo or W dichalcogenide.", "definitions": "A defect counts as named while its guests stay near their sites and no other atom leaves its own by most of a bond. Other defects of the same atoms, such as swaps, weren't searched in full. Charge transition levels are thermodynamic, between the lowest shapes and spins found at each charge, and include the weakly screened energy of charging a sheet in vacuum. Of the band gaps, only the screened hybrid's and G₀W₀'s have that energy too, so a level just beyond another method's edge (a negative depth) can be inside a free sheet's gap. The screened hybrid's depths can be a few tenths of an eV too large, as its gap is mostly wider than G₀W₀'s and lacks spin–orbit coupling. A substrate or a dielectric would narrow the gap, and make donors and acceptors shallower. A carrier spreads over the cell if its mean weight on the outer half of the atoms is over 60% of that on all. A charge that is only such a carrier isn't counted, and a method that doesn't hold a charge has no value for its levels. A defect that is positive at mid-gap acts as a donor, and one that is negative as an acceptor, while a neutral one may still be a deep trap. There two charges are given where a level lies within 0.1 eV, and a neutral defect's spread carrier counts as given up. The screening length is 2π times the in-plane polarisability. One-electron levels are Kohn–Sham eigenvalues above that method's valence band, aligned by the far atoms with no charge correction. They're among the ten bands on either side of the last filled one, less those that spread over the cell. Without spin or spin–orbit coupling each holds two electrons. HSE06's solid reservoirs have r²SCAN+rVV10's cells, which are scaled to its own minimum unless they hold layers, chains or molecules. In a limit that is rich in one of the host's elements, the monolayer sets the other's, and no further compound is considered. A method in which the monolayer is unstable against its elements has no such limits. Heights count from the bent sheet, and nearest atoms are in Å from the defect's middle, with z along the normal. Moments are Hirshfeld's. A small v is a vacancy.", "notes": ["v_N–v_N(-2) fits the model of its charge poorly, so its correction is less sure.", "At the charge +2, r²SCAN+rVV10 didn't hold a further hole at the defect.", "At the charge +1, r²SCAN+rVV10 didn't hold a further hole at the defect."], "host_values": {"lattice_constants_Å": {"HSE06": [2.889], "r²SCAN+rVV10": [2.892], "rev-vdW-DF2": [2.907]}, "bonds_in_HSE06_Å": {"Si–N": [1.73, 1.74], "W–N": [2.08]}, "band_gap_eV": {"HSE06": 2.64, "screened hybrid": 3.26, "r²SCAN+rVV10": 2.24, "rev-vdW-DF2": 2.08, "r²SCAN+rVV10 with spin–orbit coupling": 2.23, "G₀W₀ from r²SCAN, on HSE06's structure": 3.07}, "valence_band_from_the_vacuum_eV": {"HSE06": -5.48, "screened hybrid": -5.79, "r²SCAN+rVV10": -5.22, "rev-vdW-DF2": -5.35, "r²SCAN+rVV10 with spin–orbit coupling": -5.22}, "static_screening_length_in_r²SCAN+rVV10_Å": 46.8, "formation_energy_eV_per_formula_unit": {"HSE06": -7.08, "r²SCAN+rVV10": -7.95, "rev-vdW-DF2": -7.24}}, "formation_energy_when_neutral_eV": {"from N₂ gas": {"HSE06": 9.05, "r²SCAN+rVV10": 9.59, "rev-vdW-DF2": 8.61}}, "energy_to_part_it_into_its_two_neutral_defects_eV": {"HSE06": 2.02, "r²SCAN+rVV10": 1.86, "rev-vdW-DF2": 1.94}, "charge_with_the_Fermi_level_at_mid_gap": {"HSE06": "0", "screened hybrid": "0", "r²SCAN+rVV10": "0", "rev-vdW-DF2": "0"}, "charges_stable_within_the_gap": {"HSE06": [0, -1], "screened hybrid": [0, -1, -2]}, "charge_transition_levels": [{"transition": "(0/-1)", "from_the_vacuum_eV": {"HSE06": -3.82, "screened hybrid": -3.85, "r²SCAN+rVV10": -3.9, "rev-vdW-DF2": -4.11, "r²SCAN+rVV10 with spin–orbit coupling": -3.9}, "above_the_valence_band_eV": {"HSE06": 1.67, "screened hybrid": 1.94, "r²SCAN+rVV10": 1.32, "rev-vdW-DF2": 1.24, "r²SCAN+rVV10 with spin–orbit coupling": 1.31}, "below_the_conduction_band_eV": {"HSE06": 0.97, "screened hybrid": 1.32, "r²SCAN+rVV10": 0.93, "rev-vdW-DF2": 0.84, "r²SCAN+rVV10 with spin–orbit coupling": 0.91}}, {"transition": "(-1/-2)", "from_the_vacuum_eV": {"HSE06": -2.8, "screened hybrid": -2.7, "r²SCAN+rVV10": -2.76, "rev-vdW-DF2": -3.14, "r²SCAN+rVV10 with spin–orbit coupling": -2.76}, "above_the_valence_band_eV": {"HSE06": 2.68, "screened hybrid": 3.09, "r²SCAN+rVV10": 2.46, "rev-vdW-DF2": 2.2, "r²SCAN+rVV10 with spin–orbit coupling": 2.46}, "below_the_conduction_band_eV": {"HSE06": -0.04, "screened hybrid": 0.17, "r²SCAN+rVV10": -0.22, "rev-vdW-DF2": -0.12, "r²SCAN+rVV10 with spin–orbit coupling": -0.23}}], "agreement_of_the_methods": "HSE06, r²SCAN+rVV10 and rev-vdW-DF2 agree on the sign of the formation energy from the elements, and span 0.98 eV, or 10% of the largest. HSE06, screened hybrid, r²SCAN+rVV10 and rev-vdW-DF2 agree on its charge at mid-gap. From the vacuum, the 4 functionals' (0/-1) levels span 0.29 eV, or 11% of HSE06's gap. From the vacuum, the 4 functionals' (-1/-2) levels span 0.44 eV, or 17% of HSE06's gap.", "states": [{"charge": 0, "method": "HSE06", "net_spin_μB": 0, "structure": "A site of N is empty, and around it Si–Si is 2.60, 3.11 and 3.42 Å, against 2.89 Å in the perfect sheet. A site of N is empty, and around it Si–Si is 2.35, 2.46 and 3.12 Å, against 2.89 Å in the perfect sheet. The two sites are 2.89 Å apart, in one plane of atoms. Of the host's atoms, these have drawn together: Si–Si from 2.89 to 2.35 Å and Si–Si from 2.89 to 2.46 Å.", "one_electron_levels_in_the_gap_eV": {"HSE06": ["1.85: empty, 66% on Si, 28% on N, 6% on W"], "r²SCAN+rVV10 with spin–orbit coupling": ["1.30 (×2): empty", "2.15 (×2): empty"]}, "nearest_atoms": ["Si -0.90 0.12 2.91", "Si 2.14 -0.56 2.97", "Si 0.85 -2.82 2.97", "Si 0.82 1.88 2.96", "Si -2.30 2.01 2.90", "N -2.11 -1.11 3.48", "N -0.73 -0.35 1.23", "N 0.71 3.60 3.46", "N -0.64 -3.65 3.48", "N 0.70 2.04 1.24", "N 0.74 -2.88 1.24", "N 2.15 -0.43 1.24", "N -2.19 3.68 3.44", "N 2.27 1.14 3.50", "N -2.21 2.10 1.17", "N 2.22 -3.77 3.47", "N 3.66 -1.29 3.47", "N -3.75 1.27 3.47"], "next_states_found": [{"higher_by_eV": {"HSE06": 0.3}, "net_spin_μB": 0, "structure": "A site of N is empty, and around it Si–Si is 2.63 (×2) and 2.95 Å, against 2.89 Å in the perfect sheet. A site of N is empty, and around it Si–Si is 2.58, 2.71 and 2.88 Å, against 2.89 Å in the perfect sheet. The two sites are 2.89 Å apart, in one plane of atoms."}]}, {"charge": -1, "method": "HSE06", "net_spin_μB": 1, "structure": "A site of N is empty, and around it Si–Si is 2.56, 2.92 and 3.31 Å, against 2.89 Å in the perfect sheet. A site of N is empty, and around it Si–Si is 2.37, 2.51 and 2.93 Å, against 2.89 Å in the perfect sheet. The two sites are 2.89 Å apart, in one plane of atoms. Of the host's atoms, these have drawn together: Si–Si from 2.89 to 2.37 Å and Si–Si from 2.89 to 2.51 Å.", "largest_moments_μB": ["Si 0.26", "Si 0.22", "Si 0.08", "N 0.07", "N 0.05"], "one_electron_levels_in_the_gap_eV": {"HSE06": ["0.80: up, filled, 66% on Si, 29% on N, 5% on W", "2.23: down, empty, 66% on Si, 28% on N, 6% on W"], "r²SCAN+rVV10 with spin–orbit coupling": ["0.69: filled", "1.79: empty"]}, "charge_correction_eV": 1.09, "nearest_atoms": ["Si -0.84 0.02 3.00", "Si 2.02 -0.54 3.00", "Si 0.86 -2.82 2.97", "Si 0.74 1.97 2.99", "Si -2.20 1.96 2.95", "N -0.74 -0.36 1.25", "N 2.13 -0.43 1.25", "N 0.73 -2.90 1.24", "N -0.64 -3.67 3.47", "N 0.72 2.07 1.23", "N -2.17 3.68 3.46", "N -2.19 2.09 1.20", "N -2.16 -1.20 3.50", "N 2.21 1.18 3.50", "N 0.75 3.71 3.47", "N 3.60 -1.27 3.48", "N 2.22 -3.80 3.48", "N -3.72 1.26 3.48"]}, {"charge": -2, "method": "HSE06", "net_spin_μB": 0, "structure": "A site of N is empty, and around it Si–Si is 2.56, 2.79 and 3.24 Å, against 2.89 Å in the perfect sheet. A site of N is empty, and around it Si–Si is 2.32 and 2.64 (×2) Å, against 2.89 Å in the perfect sheet. The two sites are 2.89 Å apart, in one plane of atoms. Of the host's atoms, these have drawn together: Si–Si from 2.89 to 2.32 Å.", "one_electron_levels_in_the_gap_eV": {"HSE06": ["0.31: filled, 65% on Si, 28% on N, 8% on W", "0.98: filled, 65% on Si, 30% on N, 5% on W"], "r²SCAN+rVV10 with spin–orbit coupling": ["0.32 (×2): filled", "1.03 (×2): filled"]}, "charge_correction_eV": 4.45, "nearest_atoms": ["Si -0.88 -0.09 3.01", "Si 1.88 -0.49 3.02", "Si -2.02 1.93 2.99", "Si 0.61 2.09 3.02", "Si 0.85 -2.83 2.97", "N 2.10 -0.43 1.26", "N -0.74 -0.39 1.23", "N 0.73 -2.92 1.23", "N -2.16 2.08 1.22", "N 0.72 2.09 1.22", "N -0.65 -3.71 3.47", "N 3.54 -1.24 3.49", "N -2.16 3.70 3.49", "N 2.13 1.23 3.50", "N -2.18 -1.29 3.52", "N -3.66 1.28 3.51", "N 2.22 -3.81 3.49", "N 0.78 3.82 3.49"]}], "lowest_neutral_shapes_of_the_search": [{"method": "r²SCAN+rVV10, roughly, in the small cell", "above_the_lowest_eV": 0.0, "net_spin_μB": 0, "structure": "A site of N is empty, and around it Si–Si is 2.61, 3.06 and 3.38 Å, against 2.89 Å in the perfect sheet. A site of N is empty, and around it Si–Si is 2.38, 2.48 and 3.09 Å, against 2.89 Å in the perfect sheet. The two sites are 2.89 Å apart, in one plane of atoms. Of the host's atoms, these have drawn together: Si–Si from 2.89 to 2.38 Å and Si–Si from 2.89 to 2.48 Å."}, {"method": "r²SCAN+rVV10, roughly, in the small cell", "above_the_lowest_eV": 0.11, "net_spin_μB": 0, "structure": "A site of N is empty, and around it Si–Si is 2.62, 2.69 and 2.90 Å, against 2.89 Å in the perfect sheet. A site of N is empty, and around it Si–Si is 2.63, 2.69 and 2.92 Å, against 2.89 Å in the perfect sheet. The two sites are 2.89 Å apart, in one plane of atoms."}], "run_times": ["r²SCAN+rVV10 single point in our DFT code (112 atoms): 21 s on 4 vCPUs (AMD EPYC).", "r²SCAN+rVV10 rough relaxations of the search, up to eight in turn, in our DFT code, 16 runs (110 atoms): 66 to 1,199 s each on 4 vCPUs (AMD EPYC 9755).", "relaxations with a learned potential, and not DFT (110 atoms): 5 s on one shared H100.", "r²SCAN+rVV10 single point in our DFT code, 5 runs (250 to 252 atoms): 49 to 213 s each on 16 vCPUs (AMD EPYC, AMD EPYC 9755, Intel Xeon 6975P-C).", "r²SCAN+rVV10 relaxation in our DFT code, 7 runs (250 atoms): 153 to 409 s each on 16 vCPUs (AMD EPYC 9755).", "HSE06 single point in our DFT code (252 atoms): 15 s on one H200.", "HSE06 relaxation in our DFT code, 4 runs (250 atoms): 14 to 21 s each on one H100.", "HSE06 search for a lower electronic state in our DFT code, 3 runs (250 atoms): 48 to 79 s each on one H100.", "r²SCAN+rVV10 search for a lower electronic state in our DFT code, 3 runs (250 atoms): 495 to 768 s each on 16 vCPUs (AMD EPYC 9755).", "screened hybrid single point in our DFT code (252 atoms): 31 s on one H200.", "screened hybrid single point with a search for a lower electronic state in our DFT code, 3 runs (250 atoms): 50 to 128 s each on one H100.", "rev-vdW-DF2 single point in our DFT code (252 atoms): 57 s on 16 vCPUs (AMD EPYC).", "rev-vdW-DF2 relaxation with a search for a lower electronic state in our DFT code, 3 runs (250 atoms): 147 to 371 s each on 16 vCPUs (AMD EPYC 9755, Intel Xeon 6975P-C).", "r²SCAN+rVV10 spin–orbit single point in our DFT code (252 atoms): 18 s on one H200.", "r²SCAN+rVV10 spin–orbit single point with a search for a lower electronic state in our DFT code, 3 runs (250 atoms): 24 to 41 s each on one H100."]}